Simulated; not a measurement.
{"formula": "ZrSi2", "space_group": "Pnma", "property": "phonon-limited electrical resistivity", "method": {"name": "Harmonic phonons and their coupling to the electrons by linear response in r²SCAN, without spin–orbit coupling, and then the Boltzmann equation, whose result our own script scales to the converged plasma energy", "program": "dft", "known_error": "In our tests it gave 0.35 to 1.6 times the measured resistivities of 37 compounds, and typically 0.85 times."}, "notes": ["The mesh of phonons stands for a supercell 11 Å wide. The electrons' smearing of 0.4 eV, with which the phonons were calculated, can hide a weak charge-density wave. For the sums over the Fermi surface, the phonons and their coupling were interpolated onto a much denser mesh.", "The resistivity that is given without an axis is the inverse of the conductivity's mean over directions, the mean free path is a mean too, and the plasma energy a root mean square.", "In our tests on 20 superconductors, λ in r²SCAN was typically 1.5 times the value inferred from experiment."], "caution": "Some of these results are doubtful; see the notes after them.", "values": {"resistivity_300K_microohm_cm": 29, "resistivity_by_axis_300K_microohm_cm": {"a": 26, "b": 26, "c": 36}, "resistivity_rise_300K_percent_per_K": 0.4, "resistivity_77K_microohm_cm": 2.8, "resistivity_of_8nm_wire_along_best_of_three_axes_300K_microohm_cm": 73, "current_weighted_mean_free_path_300K_nm": 19, "drude_lifetime_300K_fs": 29, "electronic_thermal_conductivity_by_wiedemann_franz_300K_W_per_m_K": 26, "plasma_energy_eV": 2.4, "plasma_energy_by_axis_eV": {"a": 2.6, "b": 2.5, "c": 2.1}, "root_mean_square_fermi_speed_1e6_m_per_s": 0.55, "states_of_both_spins_at_fermi_level_per_eV_per_atom": 0.13, "electron_phonon_coupling_lambda": 0.16, "transport_electron_phonon_coupling": 0.15, "phonon_energy_below_which_half_of_the_transport_coupling_lies_meV": 27, "phonon_energy_below_which_half_of_the_resistivity_at_77K_lies_meV": 19}, "measured": ["Measured on ZrSi2 (Cmcm): resistivity 35 μΩ cm.", "Measured on ZrSi2 (Cmcm): resistivity 35 μΩ cm (295 K).", "Measured on ZrSi2 (phase not stated): resistivity 35 μΩ cm (single crystal, high-purity bulk)."], "structure": {"cell": {"a": 6.112, "b": 3.624, "c": 9.214}, "sites": [["Zr", "4c", 0.1674, 0.25, 0.129], ["Si", "4c", 0.1279, 0.25, 0.4368], ["Si", "4c", 0.167, 0.25, 0.8243]], "relaxed_in": "r²SCAN", "starting_structure": "a calculated one from the Alexandria database"}, "ground_state": {"method": "r²SCAN", "program": "dft", "energy_above_hull_meV_per_atom": 64, "magnetic_order": "none"}, "notes_on_the_results": {"notes": ["In μΩ cm, the resistivity is 1207 times the transport coupling, λ_tr, over the square of the plasma energy in eV, times 0.90 for how fully 300 K excites the phonons, and times 0.99 for the rest: the current favours the states that scatter least, and the bands change within kT of the Fermi level. The rise with temperature and the value at 77 K are by Ziman's formula, which at 77 K lay 10 to 80% above the full Boltzmann equation in our tests.", "The wire is a square one along a, the best of three directions at right angles, whose walls scatter every electron diffusely. Wires in other directions may differ: in our two tests on cubic metals, they gave up to 7% more in NiAl, and about twice as much in ReO₃.", "The mean free path isn't scaled to the converged plasma energy, and its convergence with the mesh for the Fermi surface wasn't checked. With an eighth of the points on the mesh for the Fermi surface, the resistivity comes out within 1%, and the wire's differs by under 1%. The full mesh's density of states is within 3% of the converged one. The phonons' own mesh wasn't refined. At q = (0, 0, 0.5), q = (0, 0.5, 0), q = (0, 0.5, 0.5), q = (0.5, 0, 0), q = (0.5, 0, 0.5) and q = (0.5, 0.5, 0) in the reciprocal axes of the cell that is given, where a distortion would double the primitive cell, the phonons are merely interpolated, so an instability there could be missed.", "The remaining notes are on the crystal's structure and ground state.", "The crystal lies 64 meV per atom above another structure of this formula, a measured one (COD 1532424) in space group Cmcm."]}, "run_times": {"this_property": ["r²SCAN single point, 2 runs (12 atoms): 8 s (48 k-points) and 23 s (432 k-points) on 4 vCPUs (Intel Xeon).", "r²SCAN relaxation (12 atoms, 192 k-points, 2 steps): 7 s on 16 vCPUs (Intel Xeon).", "r²SCAN DFPT electron–phonon coupling with its ground state, Boltzmann resistivity and Eliashberg equations (12 atoms, 162 k-points, 6-point q-mesh, 3,072-point fine k- and q-mesh): 56 min on 60 vCPUs (Intel Xeon).", "Together these used 56 vCPU-hours."]}}